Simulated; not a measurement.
{"material": "HfO2 with Gd on 6.25% of the cation sites, Sc on 6.25% of the cation sites and compensating vacancies on 3.12% of the O sites, stress-free", "series": ["HfO2 with 2 X on cation sites, 2 Sc on cation sites and 2 anion vacancies, in a cell of 32 formula units, stress-free: the element X changes", "Fluorite oxides with 2 Gd on cation sites, 2 Sc on cation sites and 2 anion vacancies, in a cell of 32 formula units, stress-free: the host changes", "HfO2 with n Gd on cation sites, n Sc on cation sites and n anion vacancies, in a cell of 32 formula units, stress-free: the number n changes"], "method": "Plane-wave PAW DFT in our DFT code, with static nuclei, in a neutral periodic cell of 32 formula units, Hf28Gd2Sc2O62. Structures were searched with the learned potential PET-MAD, which also proposed the steps, and relaxed on r²SCAN+rVV10's forces at the k-point (¼, ¼, ¼). Values in r²SCAN, PBEsol and LDA are each relaxed again in that functional, on its own lattice, and HSE06's are single points on the r²SCAN+rVV10 structures. Energies, gaps and charges are taken on four k-points that include Γ, after a search for lower electronic states, which also tries spin in the main method, and in the others if the gap is narrow. A gap is between the last filled and the first empty level there, a defect's included. The smooth cutoff is centred at 570 eV, or 510 eV in HSE06. The cell's edges are free and its angles held, but for the monoclinic phase's own. The polar phase's long axis is a, its polar and spacer layers alternate along b, and its polar axis is c. Space groups are those of the pure oxides. Each phase was tested for a plateau by relaxing its atoms further, towards 0.001 eV/Å, and then its cell if they moved, and any fall of over 0.5 meV per formula unit was kept. The cations are in one fixed quasi-random arrangement. The 4f shell of Gd is held in the core. VASP 6.6.1 repeated the r²SCAN+rVV10 points at (¼, ¼, ¼) and 600 eV. Coordinations are Hoppe's effective ones, with their weighted bond lengths. PET-MAD tried each compensating vacancy or guest anion on each site in turn, separately in each stress-free phase. With several such vacancies that reaches only a few of their arrangements, so a phase's lowest one may lie several to tens of meV per formula unit under the one that is given. The search for the tetragonal phase leans against forms in which Hf and Zr lose their eighth bond, and of two searches for a sevenfold phase, one that keeps it whole is preferred to one that half collapses. Two cells' levels are lined up by the mean electrostatic potential at their O atoms. There is no vibrational, surface or interface energy.", "known_errors": ["The checks against measurements give mean differences, for r²SCAN+rVV10 unless another method is named. Our marks were set beforehand. A value's is in brackets, and changes between compositions or stresses have to be within 50% of their size, with 80% going the right way.", "The polar phase's lattice constants, against measured ones of HfO2 with Ce, Y or Zr and of ZrO2: 0.6% off on 16 values (mark 1%). This met our marks.", "The HSE06 gap, against a film of Hf0.5Zr0.5O2: 6% too high on 1 value (mark 10%). This met our marks.", "The tetragonal phase's energy over the monoclinic's at 0 K, against the heats of that change in hot HfO2 and ZrO2: 28% too high on 2 values (mark 30%); the change is 98% off. This missed our marks.", "Whether the dopants with which one lab found a high remanent polarisation (Y, La, Sr, Ba, Nd, Sm and Er) favour polar over monoclinic HfO2, at 6.25%, more than those with a low one (Al, Ga, In, Mg, Co and Ni): 42 of 42 pairs go the right way. This met our marks. The order within either group wasn't tested.", "Which way HfO2's phases move with more Y, Sr, Ba, Mg or Ce, against experiment: 5 of 6 go the right way. This met our marks. The wrong one is Mg's.", "Other dopants weren't checked, nor the effects of vacancies or strain.", "VASP's r²SCAN+rVV10 differs by 6% on 23 energies (of 36 meV per formula unit on average).", "In undoped crystals, on 33 energies (of 47 meV per formula unit on average), the differences from the RPA are 6% for r²SCAN+rVV10, 33% for r²SCAN, 13% for PBEsol, 35% for LDA and 50% for HSE06.", "A doped cell's stress-free phases are searched twice, the second time harder. So a lower form may remain.", "Another quasi-random arrangement of the dopants changed 84 energies between phases by 24% on average, and 28 meV per formula unit at most."], "doubts": ["Some of these results are doubtful; see the notes after them."], "energy_over_the_polar_phase_meV_per_formula_unit": {"monoclinic (P2₁/c)": {"r²SCAN+rVV10": -31.0, "r²SCAN": -47.2, "PBEsol": -45.9, "LDA": -33.9, "HSE06": -57.3, "r²SCAN+rVV10 in VASP": -33.0, "methods_agree_on_the_sign": "yes"}, "antipolar orthorhombic (Pbca)": {"r²SCAN+rVV10": -9.9, "r²SCAN": -8.3, "PBEsol": -5.5, "LDA": -3.8, "HSE06": -5.6, "r²SCAN+rVV10 in VASP": -9.6, "methods_agree_on_the_sign": "yes"}, "tetragonal (P4₂/nmc)": {"r²SCAN+rVV10": -9.5, "r²SCAN": -6.0, "PBEsol": -9.6, "LDA": -17.4, "HSE06": -9.7, "r²SCAN+rVV10 in VASP": -11.5, "methods_agree_on_the_sign": "yes"}, "non-polar orthorhombic (Pbcn)": {"r²SCAN+rVV10": 103.1, "r²SCAN": 64.5, "PBEsol": 96.6, "HSE06": 45.9, "r²SCAN+rVV10 in VASP": 111.6, "methods_agree_on_the_sign": "yes among these, but there is no value in LDA"}}, "lowest_of_these": {"r²SCAN+rVV10": "monoclinic", "r²SCAN": "monoclinic", "PBEsol": "monoclinic", "LDA": "monoclinic", "HSE06": "monoclinic", "r²SCAN+rVV10 in VASP": "monoclinic"}, "r²SCAN+rVV10_over_the_polar_phase_in_two_other_quasi_random_arrangements_searched_once_meV_per_formula_unit": [{"monoclinic": -41.6, "antipolar": -32.2, "tetragonal": -29.1}, {"monoclinic": -38.8, "antipolar": -12.3, "tetragonal": -23.4}], "changes": {"from": "HfO2, stress-free", "the monoclinic (P2₁/c) phase's energy over the polar phase's, in meV per formula unit": {"r²SCAN+rVV10": 13.2, "r²SCAN": 14.5, "PBEsol": 14.9, "LDA": 15.7, "HSE06": 12.0, "methods_agree_on_the_sign": "yes"}, "the antipolar orthorhombic (Pbca) phase's energy over the polar phase's, in meV per formula unit": {"r²SCAN+rVV10": 9.9, "r²SCAN": 7.7, "PBEsol": 11.2, "LDA": 14.8, "HSE06": 7.8, "methods_agree_on_the_sign": "yes"}, "the tetragonal (P4₂/nmc) phase's energy over the polar phase's, in meV per formula unit": {"r²SCAN+rVV10": -90.8, "r²SCAN": -88.7, "PBEsol": -84.9, "LDA": -85.7, "HSE06": -86.9, "methods_agree_on_the_sign": "yes"}, "the non-polar orthorhombic (Pbcn) phase's energy over the polar phase's, in meV per formula unit": {"r²SCAN+rVV10": 37.2, "r²SCAN": 44.1, "PBEsol": 34.0, "HSE06": 50.0, "methods_agree_on_the_sign": "yes among these, but there is no value in LDA"}, "the polar phase's gap, in eV": {"r²SCAN+rVV10": -0.98, "r²SCAN": -0.9, "PBEsol": -0.79, "LDA": -0.83, "HSE06": -1.0, "methods_agree_on_the_sign": "yes"}, "the polar phase's last filled and first empty levels, in eV": {"HSE06": [0.07, -0.94]}}, "phases": {"polar orthorhombic (Pca2₁)": {"search": "PET-MAD relaxed 171 starts, of which 170 kept this phase, and r²SCAN+rVV10 refined 18.", "r²SCAN+rVV10": {"a_b_c_A": [5.238, 5.036, 5.09], "volume_per_cation_site_A3": 33.57, "by_element": {"Gd": {"coordination": 6.6, "bond_A": 2.308, "bader_charge_e": 2.2}, "Hf": {"coordination": 6.6, "bond_A": 2.125, "bader_charge_e": 2.72}, "Sc": {"coordination": 6.2, "bond_A": 2.122, "bader_charge_e": 2.12}, "O": {"coordination": 3.4, "bond_A": 2.131, "bader_charge_e": -1.37}}, "mean_anion_shifts_from_fluorite_A": {"tetragonal_along_a": 0.32, "polar_along_c": 0.253, "antipolar_along_c": 0.255}, "rms_shift_from_the_pure_phase_A": 0.15}, "r²SCAN": {"a_b_c_A": [5.254, 5.049, 5.105]}, "PBEsol": {"a_b_c_A": [5.234, 5.035, 5.087]}, "LDA": {"a_b_c_A": [5.186, 4.994, 5.043]}, "gap_eV": {"r²SCAN+rVV10": 4.0, "r²SCAN": 4.08, "PBEsol": 3.59, "LDA": 3.54, "HSE06": 5.14}, "lowest_sites_found": [{"what": "anion vacancy", "bonded_sites": ["Gd", "Hf", "Hf"], "nearest_dopant_A": 2.0, "nearest_vacancy_A": 5.8}, {"what": "anion vacancy", "bonded_sites": ["Hf", "Hf", "Sc"], "nearest_dopant_A": 2.1, "nearest_vacancy_A": 5.8}]}, "monoclinic (P2₁/c)": {"search": "PET-MAD relaxed 171 starts, of which 171 kept this phase, and r²SCAN+rVV10 refined 18.", "r²SCAN+rVV10": {"a_b_c_A": [5.285, 5.135, 5.177], "angles_deg": [90.0, 90.0, 98.9], "volume_per_cation_site_A3": 34.7, "by_element": {"Gd": {"coordination": 6.7, "bond_A": 2.299, "bader_charge_e": 2.21}, "Hf": {"coordination": 6.6, "bond_A": 2.121, "bader_charge_e": 2.72}, "Sc": {"coordination": 5.8, "bond_A": 2.107, "bader_charge_e": 2.11}, "O": {"coordination": 3.4, "bond_A": 2.128, "bader_charge_e": -1.37}}}, "r²SCAN": {"a_b_c_A": [5.307, 5.154, 5.186], "angles_deg": [90.0, 90.0, 99.1]}, "PBEsol": {"a_b_c_A": [5.288, 5.139, 5.177], "angles_deg": [90.0, 90.0, 99.3]}, "LDA": {"a_b_c_A": [5.239, 5.093, 5.135], "angles_deg": [90.0, 90.0, 99.3]}, "gap_eV": {"r²SCAN+rVV10": 4.33, "r²SCAN": 4.36, "PBEsol": 3.84, "LDA": 3.8, "HSE06": 5.5}, "last_filled_and_first_empty_levels'_shifts_from_the_polar_phase_eV": {"HSE06": [-0.05, 0.31]}, "lowest_sites_found": [{"what": "anion vacancy", "bonded_sites": ["Hf", "Hf", "Sc"], "nearest_dopant_A": 2.1, "nearest_vacancy_A": 8.5}, {"what": "anion vacancy", "bonded_sites": ["Hf", "Hf", "Sc"], "nearest_dopant_A": 2.1, "nearest_vacancy_A": 8.5}]}, "antipolar orthorhombic (Pbca)": {"search": "PET-MAD relaxed 187 starts, of which 187 kept this phase, and r²SCAN+rVV10 refined 18.", "r²SCAN+rVV10": {"a_b_c_A": [5.226, 5.026, 5.098], "volume_per_cation_site_A3": 33.48, "by_element": {"Gd": {"coordination": 6.9, "bond_A": 2.323, "bader_charge_e": 2.22}, "Hf": {"coordination": 6.5, "bond_A": 2.121, "bader_charge_e": 2.72}, "Sc": {"coordination": 6.3, "bond_A": 2.136, "bader_charge_e": 2.13}, "O": {"coordination": 3.4, "bond_A": 2.128, "bader_charge_e": -1.37}}}, "r²SCAN": {"a_b_c_A": [5.238, 5.042, 5.113]}, "PBEsol": {"a_b_c_A": [5.221, 5.026, 5.095]}, "LDA": {"a_b_c_A": [5.175, 4.984, 5.051]}, "gap_eV": {"r²SCAN+rVV10": 4.45, "r²SCAN": 4.49, "PBEsol": 3.95, "LDA": 3.89, "HSE06": 5.59}, "last_filled_and_first_empty_levels'_shifts_from_the_polar_phase_eV": {"HSE06": [-0.11, 0.34]}, "lowest_sites_found": [{"what": "anion vacancy", "bonded_sites": ["Hf", "Hf", "Sc"], "nearest_dopant_A": 2.1, "nearest_vacancy_A": 2.9}, {"what": "anion vacancy", "bonded_sites": ["Hf", "Hf", "Hf", "Hf"], "nearest_dopant_A": 4.1, "nearest_vacancy_A": 2.9}]}, "tetragonal (P4₂/nmc)": {"search": "PET-MAD relaxed 171 starts, of which 171 kept this phase, and r²SCAN+rVV10 refined 18.", "r²SCAN+rVV10": {"a_b_c_A": [5.095, 5.128, 5.098], "volume_per_cation_site_A3": 33.3, "by_element": {"Gd": {"coordination": 7.3, "bond_A": 2.337, "bader_charge_e": 2.22}, "Hf": {"coordination": 6.7, "bond_A": 2.133, "bader_charge_e": 2.73}, "Sc": {"coordination": 6.4, "bond_A": 2.153, "bader_charge_e": 2.13}, "O": {"coordination": 3.5, "bond_A": 2.144, "bader_charge_e": -1.37}}, "rms_shift_from_the_pure_phase_A": 0.38, "share_of_Hf_and_Zr_with_eight_bonds_of_those_that_vacancies_allow": 0.43}, "r²SCAN": {"a_b_c_A": [5.107, 5.145, 5.111]}, "PBEsol": {"a_b_c_A": [5.092, 5.123, 5.095]}, "LDA": {"a_b_c_A": [5.048, 5.073, 5.052]}, "gap_eV": {"r²SCAN+rVV10": 4.71, "r²SCAN": 4.73, "PBEsol": 4.18, "LDA": 4.16, "HSE06": 5.9}, "last_filled_and_first_empty_levels'_shifts_from_the_polar_phase_eV": {"HSE06": [-0.12, 0.65]}, "lowest_sites_found": [{"what": "anion vacancy", "bonded_sites": ["Hf", "Hf", "Hf", "Hf"], "nearest_dopant_A": 4.0, "nearest_vacancy_A": 5.7}, {"what": "anion vacancy", "bonded_sites": ["Gd", "Hf", "Hf", "Hf"], "nearest_dopant_A": 2.4, "nearest_vacancy_A": 5.7}]}, "non-polar orthorhombic (Pbcn)": {"search": "PET-MAD relaxed 259 starts, of which 178 kept this phase, and r²SCAN+rVV10 refined 18.", "r²SCAN+rVV10": {"a_b_c_A": [5.611, 4.993, 5.197], "volume_per_cation_site_A3": 36.4, "by_element": {"Gd": {"coordination": 5.6, "bond_A": 2.273, "bader_charge_e": 2.22}, "Hf": {"coordination": 5.7, "bond_A": 2.078, "bader_charge_e": 2.73}, "Sc": {"coordination": 4.9, "bond_A": 2.056, "bader_charge_e": 2.1}, "O": {"coordination": 2.9, "bond_A": 2.083, "bader_charge_e": -1.37}}}, "r²SCAN": {"a_b_c_A": [5.677, 4.984, 5.231]}, "PBEsol": {"a_b_c_A": [5.631, 4.987, 5.201]}, "gap_eV": {"r²SCAN+rVV10": 4.01, "r²SCAN": 4.18, "PBEsol": 3.73, "HSE06": 5.18}, "last_filled_and_first_empty_levels'_shifts_from_the_polar_phase_eV": {"HSE06": [-0.36, -0.32]}, "lowest_sites_found": [{"what": "anion vacancy", "bonded_sites": ["Gd", "Hf", "Sc"], "nearest_dopant_A": 2.0, "nearest_vacancy_A": 2.6}, {"what": "anion vacancy", "bonded_sites": ["Hf", "Hf", "Sc"], "nearest_dopant_A": 2.2, "nearest_vacancy_A": 2.6}]}}, "r²SCAN+rVV10_structure_of_the_polar_phase": {"cell_A": [[10.477, 0.0, 0.0], [0.0, 10.072, 0.0], [0.0, 0.0, 10.18]], "fractional_positions": {"Gd": "0.0100 0.0009 0.0076; 0.5078 0.5156 0.5168", "Hf": "0.0117 0.0043 0.4998; 0.9853 0.2452 0.2495; 0.9779 0.2443 0.7507; 0.0210 0.5101 0.9973; 0.0188 0.5081 0.4967; 0.9841 0.7373 0.2465; 0.9843 0.7397 0.7449; 0.2370 0.0083 0.2558; 0.2239 0.0247 0.7648; 0.2656 0.2486 0.0088; 0.2444 0.2393 0.5082; 0.2377 0.5180 0.7461; 0.2716 0.7372 0.9977; 0.2595 0.7364 0.4802; 0.5173 0.0036 0.9965; 0.5159 0.0109 0.5007; 0.4912 0.2341 0.2330; 0.4839 0.2396 0.7549; 0.5185 0.5084 0.9983; 0.4855 0.7409 0.2470; 0.7353 0.0081 0.2494; 0.7312 0.0091 0.7468; 0.7690 0.2440 0.0020; 0.7664 0.2410 0.4965; 0.7306 0.5093 0.2512; 0.7384 0.5068 0.7524; 0.7703 0.7359 0.9966; 0.7660 0.7401 0.4980", "Sc": "0.2341 0.5081 0.2423; 0.5056 0.7421 0.7630", "O": "0.1413 0.1465 0.1349; 0.1105 0.1422 0.3801; 0.1219 0.1459 0.6295; 0.1217 0.1528 0.8732; 0.0705 0.4064 0.1697; 0.1896 0.4077 0.4246; 0.0769 0.4053 0.6740; 0.1886 0.4116 0.9220; 0.1307 0.6494 0.1169; 0.1153 0.6432 0.3695; 0.1346 0.6429 0.6156; 0.1232 0.6436 0.8657; 0.0758 0.9078 0.2031; 0.1906 0.9194 0.4405; 0.0838 0.9022 0.6759; 0.1905 0.9011 0.9180; 0.3870 0.0991 0.1276; 0.3705 0.1484 0.3825; 0.3703 0.0999 0.6311; 0.3651 0.1104 0.8814; 0.3268 0.3414 0.1802; 0.3393 0.3631 0.6453; 0.4353 0.3376 0.9315; 0.3892 0.6101 0.1198; 0.3641 0.6099 0.3684; 0.3710 0.6638 0.6326; 0.3749 0.5994 0.8729; 0.3187 0.8426 0.1751; 0.4250 0.8553 0.4190; 0.4312 0.8432 0.9215; 0.6337 0.1431 0.1200; 0.6141 0.1439 0.3700; 0.6289 0.1508 0.6221; 0.6137 0.1412 0.8728; 0.5664 0.4095 0.1796; 0.6711 0.3993 0.4234; 0.5720 0.4084 0.7041; 0.6885 0.4101 0.9363; 0.6352 0.6440 0.1262; 0.6213 0.6548 0.3741; 0.6429 0.6438 0.6303; 0.6270 0.6410 0.8800; 0.5718 0.9078 0.1746; 0.6831 0.9129 0.4310; 0.5596 0.9144 0.6745; 0.6826 0.9051 0.9224; 0.8771 0.1155 0.1339; 0.8650 0.1036 0.3777; 0.8812 0.1028 0.6252; 0.8581 0.1123 0.8701; 0.8183 0.3452 0.1814; 0.9335 0.3405 0.4287; 0.8201 0.3419 0.6729; 0.9370 0.3390 0.9293; 0.8832 0.6044 0.1220; 0.8672 0.6026 0.3733; 0.8874 0.6041 0.6215; 0.8740 0.5960 0.8719; 0.8257 0.8472 0.1696; 0.9344 0.8364 0.4286; 0.8204 0.8435 0.6746; 0.9298 0.8251 0.9172"}}, "notes_on_the_results": {"doubts": ["The cell that is listed as tetragonal is so only on average. It has distorted with the cell's own period, and only 43% of the Hf and Zr that could have eight bonds keep them. An undistorted tetragonal phase would lie higher.", "In LDA, the Pbcn phase relaxed to a structure nearer to the tetragonal phase. It ended 0.33 Å rms from the pure tetragonal phase, with 1 atom over 0.7 Å from its sites, and 20% of the way to the antipolar phase."]}, "run_times": ["one phase's search with PET-MAD, and its r²SCAN+rVV10 relaxations in our DFT code, 20 runs (94 atoms): 675 to 11,862 s each on 8 vCPUs (AMD EPYC, Intel Xeon).", "tighter r²SCAN+rVV10 relaxations of the phases in our DFT code, 13 runs (94 atoms): 65 to 222 s each on 8 vCPUs (AMD EPYC, Intel Xeon).", "r²SCAN+rVV10 single points in our DFT code, with a search for lower electronic states and Bader charges (94 atoms): 2,076 s on 8 vCPUs (AMD EPYC).", "the phases, bands and saddle relaxed again in r²SCAN, in our DFT code, with steps from PET-MAD (94 atoms): 2,609 s on 8 vCPUs (AMD EPYC).", "tighter r²SCAN relaxations of the phases in our DFT code (94 atoms): 308 s on 8 vCPUs (Intel Xeon).", "r²SCAN single points in our DFT code, with a search for lower electronic states (94 atoms): 2,677 s on 8 vCPUs (Intel Xeon).", "the phases, bands and saddle relaxed again in PBEsol, in our DFT code, with steps from PET-MAD (94 atoms): 3,299 s on 8 vCPUs (Intel Xeon).", "tighter PBEsol relaxations of the phases in our DFT code (94 atoms): 241 s on 8 vCPUs (Intel Xeon).", "PBEsol single points in our DFT code, with a search for lower electronic states (94 atoms): 1,676 s on 8 vCPUs (Intel Xeon).", "the phases, bands and saddle relaxed again in LDA, in our DFT code, with steps from PET-MAD (94 atoms): 1,629 s on 8 vCPUs (Intel Xeon).", "tighter LDA relaxations of the phases in our DFT code (94 atoms): 152 s on 8 vCPUs (Intel Xeon).", "LDA single points in our DFT code, with a search for lower electronic states (94 atoms): 756 s on 8 vCPUs (Intel Xeon).", "HSE06 single points in our DFT code, with a search for lower electronic states (94 atoms): 8,612 s on 16 vCPUs (Intel Xeon).", "r²SCAN+rVV10 single points in our DFT code, with a search for lower electronic states, 2 runs (94 atoms): 217 to 538 s each on 8 vCPUs (Intel Xeon)."]}